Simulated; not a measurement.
{"formula": "RbYIn2Cl6", "space_group": "R3", "property": "lattice thermal conductivity", "of": {"temperature_K": 300}, "method": {"name": "harmonic phonons by finite displacements in r²SCAN+rVV10", "program": "Our DFT code for the forces and phonopy 4.13 for the interpolation, with our own scripts for the force constants and sums", "known_error": "In our tests of r²SCAN, 11 of 136 crystals with a measured structure had an imaginary mode, and in 7 crystals whose lowest mode was at 20i to 73i cm⁻¹, VASP's lay within 9 cm⁻¹ of it."}, "notes": ["Wavevectors q are in the reciprocal axes of the conventional cell.", "The remaining notes are on the crystal's structure and ground state.", "The gap of a halide in r²SCAN+rVV10 is typically 25 to 35% too narrow, by our tests."], "caution": "The crystal's structure or ground state is in some doubt; see the notes after the results.", "values": {"conductivity_W_per_m_K": null}, "structure": {"cell": {"a": 7.978, "c": 17.155}, "sites": [["Rb", "3a", 0, 0, 0], ["Y", "3a", 0, 0, 0.475], ["In", "3a", 0, 0, 0.2441], ["In", "3a", 0, 0, 0.7573], ["Cl", "9b", 0.0243, 0.4171, 0.2176], ["Cl", "9b", 0.078, 0.662, 0.04]], "relaxed_in": "r²SCAN+rVV10", "starting_structure": "a calculated one from the Alexandria database"}, "ground_state": {"method": "r²SCAN+rVV10", "program": "our DFT code", "energy_above_hull_meV_per_atom": 57, "magnetic_order": "none"}, "notes_on_the_results": {"notes": ["No conductivity was calculated, since the Boltzmann equation needs every phonon to be real.", "There are imaginary modes at 2 of the 5 wavevectors that were calculated. The lowest calculated mode is 11i cm⁻¹ at q = (1/6, 1/2, 2/3). It has 40% of its kinetic energy on In, 38% on Cl and 18% on Rb. Cl moves furthest. So the crystal would probably distort at 0 K, unless zero-point motion prevents it. Heat can make such a structure stable, which harmonic phonons can't show.", "The remaining notes are on the crystal's structure and ground state.", "The crystal's relaxation moved far from the starting structure."]}, "run_times": {"this_property": ["Our DFT code, r²SCAN+rVV10 single point, 22 runs (10 atoms): from 17 s to 59 s (both of those: 4×4×4 k-mesh) on 4 vCPUs (Intel Xeon), summing to 14 min.", "Our DFT code, r²SCAN+rVV10 single point, 102 runs: from 7 s (20 atoms, 32 k-points) to 2.3 min (60 atoms, 9 k-points) on 16 vCPUs, summing to 45 min.", "Our DFT code, r²SCAN DFPT permittivity and Born charges with their ground state (10 atoms, 3×3×3 k-mesh, further k-points of its own for the field's response): 15 s on 16 vCPUs (Intel Xeon).", "phonopy, phonon spectrum and thermal properties from given force constants (10 atoms): 2 s on 4 vCPUs (AMD EPYC).", "phonopy, phonon density of states from given force constants (10 atoms): 2 s on 4 vCPUs (AMD EPYC).", "Together these used 13 vCPU-hours."]}}